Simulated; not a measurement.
{"formula": "Zr4FeAu", "space_group": "P4/mcc", "property": "orbital make-up of the electronic states", "method": {"name": "r²SCAN, with Löwdin's projections of the states", "program": "our DFT code", "known_error": "In our tests on 61 crystals, our DFT code and VASP agreed within 0.05 eV on a centre and 1 point on a share nine times in ten, but another choice of orbitals often changes a share by 10 to 60% of itself, and typically moves a centre by 0.1 eV, or by 0.3 for an early metal's d and 0.7 for a metal's p."}, "notes": ["Our DFT code projects the states on free atoms' orbitals, made orthogonal by Löwdin's method, and our own script averages over energy, so counts and shares are approximate.", "A shell's centre is the mean energy of the middle 80% of its filled states, over all its element's atoms, and its marks are the means around their 10% and 90% points. Its count includes its share of the bonds, so a formally empty shell has one too.", "Energies are from the Fermi level, and states are counted down to −12 eV, or −17 for Zr 4d. A shell may have gaps between its marks, so its centre is a mean and needn't be a level. Weight in a distant band can pull a mark far out, and the centre too.", "Densities of states are of both spins, and are converged to about 5%, except beside narrow peaks and in dips. Those at the Fermi level are averaged over about 0.1 eV, so beside a steep edge they take in its tail.", "The rest of the states lies in shells that aren't named, such as most elements' outer s, or in no orbital, as between the atoms. Most metals' empty p shells aren't projected on, so their neighbours' counts and shares take in part of that weight.", "These states are calculated without spin–orbit coupling, which would split Au 5d.", "The remaining notes are on the crystal's structure and ground state.", "r²SCAN puts the magnetic metals Cr, Fe and Co too low in energy beside many of their compounds, so one that has been made can seem unstable, most of all where that element is among its competing phases.", "r²SCAN can give a metal moments that are too large, or that the real one lacks, and can choose the wrong order."], "structure": {"cell": {"a": 6.512, "c": 5.717}, "sites": [["Zr", "8m", 0.1526, 0.3148, 0], ["Fe", "2a", 0, 0, 0.25], ["Au", "2c", 0.5, 0.5, 0.25]], "relaxed_in": "r²SCAN", "starting_structure": "a calculated one from the Alexandria database"}, "values": {"filled_shells": {"Zr 4d": {"electrons_per_atom": 3.1, "centre_eV": -1.51, "lower_mark_eV": -4.1, "upper_mark_eV": -0.3}, "Fe 3d": {"electrons_per_atom": 6.9, "centre_eV": -1.93, "lower_mark_eV": -2.9, "upper_mark_eV": -0.7}, "Au 5d": {"electrons_per_atom": 9.5, "centre_eV": -5.57, "lower_mark_eV": -6.4, "upper_mark_eV": -4.2}}, "states_at_the_fermi_level_per_eV_per_atom": 0.65, "mean_states_per_eV_per_atom_in_ranges_from_the_fermi_level": {"−1.5 to 0 eV": 1.21, "−0.3 to 0 eV": 0.87, "0 to 0.3 eV": 0.96, "0 to 1.5 eV": 1.05}, "shares_at_the_fermi_level_percent": {"Zr 4d": 69, "Fe 3d": 11, "Au 5d": 2, "the rest": 18}, "states_at_the_fermi_level_per_eV_per_atom_of_its_element": {"Zr 4d": 0.68, "Fe 3d": 0.41, "Au 5d": 0.069}}, "ground_state": {"method": "r²SCAN", "program": "our DFT code", "energy_above_hull_meV_per_atom": 94, "magnetic_order": "antiferromagnetic"}, "notes_on_the_results": {"notes": ["Within 1.5 eV of the Fermi level the density of states, per eV and atom and averaged over about 0.1 eV, is highest (1.57) at −0.60 eV. Within 1.5 eV of the Fermi level it is lowest (0.61) at +1.45 eV."]}, "run_times": {"this_property": ["Our DFT code, r²SCAN single point with density of states (24 atoms, 96 k-points, 588-point k-mesh for the density of states, spin-polarised): 1.9 min on 16 vCPUs (AMD EPYC)."]}}